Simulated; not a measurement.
{"series": "Ti(CH3C(CH2)CH3)Br3* → TiBr3* + CH3C(CH2)CH3*, on the clean faces of conductors", "what_changes": "the face", "about": "These values are gathered from the members' own records, and the series may have further members that aren't given here. A pair of members is compared in the methods that have both. The methods disagree on it if two put it in opposite orders, each by more than any stated margin, and it's otherwise too close to tell if one is within that margin. Signs are counted likewise. A percentage is null where the mean size is within the margin. Agreement between methods doesn't show that they're right.", "quantities": [{"quantity": "the reaction's energy, in eV", "methods_and_checks": ["Plane-wave PAW DFT. rev-vdW-DF2 made the structures and vibrations, from starts that learned potentials proposed, and r²SCAN+rVV10, optB88-vdW and RPBE are single points on those structures. optB88-vdW is close kin to rev-vdW-DF2, so their agreement shows little, and RPBE has no dispersion, so it binds large fragments too weakly. A star marks what is adsorbed. Each fragment is alone in its cell on a clean face, where a film that grows is crowded and rough. Energies are electronic, with no zero-point energy unless they say so. Against 9 binding energies of H, O and small molecules on Ru, Rh and Ir, derived from measurements, the mean absolute error was 0.33 eV (29% of the mean size) in rev-vdW-DF2, 0.49 (43%) in r²SCAN+rVV10, 0.33 (29%) in optB88-vdW and 0.29 (25%) in RPBE. In rev-vdW-DF2, all of them were too strong. RPBE's error is mostly that of NH₃ and two alkanes, which it binds too weakly or not at all. In rev-vdW-DF2, 7 differences between them of over 0.2 eV (0.61 on average) were 25% off, and 100% had the right sign. So rev-vdW-DF2 missed our pass mark (0.2 eV and 25%, with differences under 50% off and 85% right in sign). Trends between faces are barely tested. No measured case had a halogen, a precursor or a large ligand, or was on Mo or a compound. In all 26 whole reactions that were checked against tabulated enthalpies (of metal halides, carbonyls and RuO₄), all four methods put the way from the gaseous precursor to the film too far uphill, by a mean 1.6 to 1.9 eV a molecule (47% to 57% of the mean size). Their spread doesn't show this error, and how it's shared among the steps is unknown."], "members": [{"member": "Al₃Ti(110)", "note": "TiBr3* has a moment in r²SCAN+rVV10 that differs from rev-vdW-DF2's by over 2 μB, so that energy may include the slab's own magnetism. TiBr3* had the program's warning on its electronic state: unconfirmed state.", "rev-vdW-DF2": 0.05, "r²SCAN+rVV10": -0.04, "optB88-vdW": 0.04, "RPBE": -0.43}, {"member": "γ-TiAl(110)", "note": "TiBr3* has a moment, but r²SCAN+rVV10 would make the whole slab a magnet. So that method ran without spin, and its energy includes rev-vdW-DF2's change with spin, of -0.00 eV. TiBr3* has a moment in RPBE that differs from rev-vdW-DF2's by over 2 μB, so that energy may include the slab's own magnetism.", "rev-vdW-DF2": -0.09, "r²SCAN+rVV10": -0.08, "optB88-vdW": -0.1, "RPBE": -0.63}], "agreement": {"margin": 0.05, "all methods but RPBE": {"on_each_member's_sign": {"agree": 1, "disagree": 0, "too_close_to_tell": 1}, "on_each_pair's_order": {"agree": 0, "disagree": 0, "too_close_to_tell": 1}}, "all methods": {"on_each_member's_sign": {"agree": 1, "disagree": 0, "too_close_to_tell": 1}, "on_each_pair's_order": {"agree": 0, "disagree": 0, "too_close_to_tell": 1}}, "r²SCAN+rVV10 against rev-vdW-DF2": {"on_each_member's_sign": {"agree": 1, "disagree": 0, "too_close_to_tell": 1}, "on_each_pair's_order": {"agree": 0, "disagree": 0, "too_close_to_tell": 1}, "mean_difference": -0.04, "mean_absolute_difference_as_percent_of_the_mean_size": 71.4, "mean_absolute_difference_in_changes_between_members_as_percent_of_their_mean_size": 71.4}, "optB88-vdW against rev-vdW-DF2": {"on_each_member's_sign": {"agree": 1, "disagree": 0, "too_close_to_tell": 1}, "on_each_pair's_order": {"agree": 1, "disagree": 0}, "mean_difference": -0.01, "mean_absolute_difference_as_percent_of_the_mean_size": 14.3, "mean_absolute_difference_in_changes_between_members_as_percent_of_their_mean_size": 0.0}, "RPBE against rev-vdW-DF2": {"on_each_member's_sign": {"agree": 1, "disagree": 0, "too_close_to_tell": 1}, "on_each_pair's_order": {"agree": 1, "disagree": 0}, "mean_difference": -0.51, "mean_absolute_difference_as_percent_of_the_mean_size": 728.6, "mean_absolute_difference_in_changes_between_members_as_percent_of_their_mean_size": 42.9}}}, {"quantity": "the barrier, as the rise from the reactants to the highest of them, the top and the products, in eV", "methods_and_checks": ["Plane-wave PAW DFT. rev-vdW-DF2 made the structures and vibrations, from starts that learned potentials proposed, and r²SCAN+rVV10, optB88-vdW and RPBE are single points on those structures. optB88-vdW is close kin to rev-vdW-DF2, so their agreement shows little, and RPBE has no dispersion, so it binds large fragments too weakly. A star marks what is adsorbed. Each fragment is alone in its cell on a clean face, where a film that grows is crowded and rough. Energies are electronic, with no zero-point energy unless they say so. Against 15 barriers of small molecules on Ru, Rh, Ir and NiAl, derived from measurements (three are those of functionals that match molecular beams, one of them RPBE), the mean absolute error was 0.41 eV (46% of the mean size) in rev-vdW-DF2, 0.50 (55%) in r²SCAN+rVV10, 0.35 (39%) in optB88-vdW and 0.16 (18%) in RPBE. On average rev-vdW-DF2 put the 7 from the gas 0.56 eV (77%) too low, the 5 splittings on the surface 0.29 eV (31%) too low and the 3 recombinations 0.28 eV (22%) too high. In rev-vdW-DF2, 29 differences between them of over 0.2 eV (0.87 on average) were 58% off, and 86% had the right sign. So rev-vdW-DF2 missed our pass mark (0.2 eV and 25%, with differences under 50% off and 85% right in sign). RPBE met it. Trends between faces are barely tested. No measured case had a halogen, a precursor or a large ligand, or was on Mo or a silicide. In all 26 whole reactions that were checked against tabulated enthalpies (of metal halides, carbonyls and RuO₄), all four methods put the way from the gaseous precursor to the film too far uphill, by a mean 1.6 to 1.9 eV a molecule (47% to 57% of the mean size). Their spread doesn't show this error, and how it's shared among the steps is unknown."], "members": [{"member": "Al₃Ti(110)", "note": "TiBr3* has a moment in r²SCAN+rVV10 that differs from rev-vdW-DF2's by over 2 μB, so that energy may include the slab's own magnetism. TiBr3* had the program's warning on its electronic state: unconfirmed state. The top has a moment in r²SCAN+rVV10 that differs from rev-vdW-DF2's by over 2 μB, so that energy may include the slab's own magnetism.", "rev-vdW-DF2": 0.48, "r²SCAN+rVV10": 0.44, "optB88-vdW": 0.45}, {"member": "γ-TiAl(110)", "note": "On the lowest proposed path DFT found no saddle, and its start relaxed straight to the products. TiBr3* has a moment, but r²SCAN+rVV10 would make the whole slab a magnet. So that method ran without spin, and its energy includes rev-vdW-DF2's change with spin, of -0.00 eV. TiBr3* has a moment in RPBE that differs from rev-vdW-DF2's by over 2 μB, so that energy may include the slab's own magnetism. The top has a moment, but r²SCAN+rVV10 would make the whole slab a magnet. So that method ran without spin, and its energy includes rev-vdW-DF2's change with spin, of -0.02 eV. The top has a moment in RPBE that differs from rev-vdW-DF2's by over 2 μB, so that energy may include the slab's own magnetism. ", "rev-vdW-DF2": 0.29, "r²SCAN+rVV10": 0.3, "optB88-vdW": 0.25}]}]}